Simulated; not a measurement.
{"formula": "Ti4C3N", "space_group": "Pm-3m", "property": "vacancy", "of": {"defect": "N vacancy", "charge": 0}, "method": {"name": "r²SCAN supercell, relaxed in a fixed cell", "program": "dft", "known_error": "In 25 pure metals the vacancy's energy was 0.3 eV from the measured one on average and up to 1.1 eV off; no alloy or metallic compound was checked, and of magnetic compounds only two oxides, whose O vacancies were 0.3 and 0.9 eV too high."}, "notes": ["It is in a supercell of 72 atoms that repeats every 9.6 Å.", "In the compound the chemical potential of N is at most its element's, and wherever it is lower, the vacancy costs less by as much."], "values": {"formation_energy_with_its_atom_put_in_its_element_eV": 3.03, "the_same_with_no_atom_moved_eV": 3.86, "element_as": "N₂ molecules", "change_of_net_moment_muB": 0.0}, "structure": {"cell": {"a": 4.301}, "sites": [["Ti", "1a", 0, 0, 0], ["Ti", "3c", 0, 0.5, 0.5], ["C", "3d", 0.5, 0, 0], ["N", "1b", 0.5, 0.5, 0.5]], "relaxed_in": "r²SCAN", "starting_structure": "an ordered model of a disordered alloy, made by putting other elements into a structure from the Materials Project or the Crystallography Open Database and relaxing it with the learned potential PET-OMat"}, "ground_state": {"method": "r²SCAN", "program": "dft", "energy_above_hull_meV_per_atom": 0, "magnetic_order": "none"}, "notes_on_the_results": {"notes": ["Relaxing moves the nearest atoms: 6 Ti by 0.13 Å outwards on average.", "A learned potential (PET-OMat) gave DFT its first guess, and found no other low minimum by pushing the atoms around this vacancy."]}, "run_times": {"this_property": ["The learned potential PET-OMat, relaxations of a supercell with a vacancy (71 atoms, 1 defect position): 53 s on 16 vCPUs (Intel Xeon).", "r²SCAN relaxation in a fixed cell, 2 runs (3×3×3 k-mesh, 4 steps): 13 s (71 atoms) and 21 s (72 atoms) on 16 vCPUs (AMD EPYC).", "r²SCAN single point, 5 runs: from 12 s (71 atoms, 3×3×3 k-mesh) to 67 s (71 atoms, 6×6×6 k-mesh) on 16 vCPUs, summing to 2.6 min.", "r²SCAN single point (8 atoms, 243 k-points): 13 s on 4 vCPUs (AMD EPYC).", "Together these used 66 vCPU-minutes.", "Its runs, timed or not, include those on the perfect crystal, but not any shared ones behind its element's energy."]}}